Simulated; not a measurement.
{"formula": "YNiRhSi2", "space_group": "I-4m2", "property": "magnetic moments under pressure", "method": {"name": "r²SCAN, from cells of slightly less and more volume with the shape and atoms relaxed, at 0 K", "program": "dft", "known_error": "In our tests of r²SCAN on three strongly magnetic metals, the net moment's fall with pressure was within 12% of the measured one in two of them, but three times too small in YFe₂, and in 29 crystals whose d ln m/d ln V was 1 or more, another meta-GGA found no magnetic order in half, and typically differed by a factor of two in the rest."}, "caution": "The crystal's structure or ground state is in some doubt; see the notes after the results.", "values": {"log_moment_slope_with_log_volume": 2.44, "hydrostatic_bulk_modulus_GPa": 152}, "structure": {"cell": {"a": 3.967, "c": 9.887}, "sites": [["Y", "2a", 0, 0, 0], ["Ni", "2c", 0, 0.5, 0.25], ["Rh", "2d", 0, 0.5, 0.75], ["Si", "4e", 0, 0, 0.3782]], "relaxed_in": "r²SCAN", "starting_structure": "a calculated one from the Open Quantum Materials Database"}, "ground_state": {"method": "r²SCAN", "program": "dft", "energy_above_hull_meV_per_atom": 39, "magnetic_order": "antiferromagnetic", "kind_of_order_is_decided_in_this_method": false}, "notes_on_the_results": {"notes": ["With 2% less and more volume (steps of 0.02 in ln V), and the shape and atoms relaxed, in the same magnetic order, the pressure changes by +3.17 and −2.91 GPa, which is a bulk modulus of 152 GPa. Each 1% of volume changes a by 0.37% and c by 0.26%.", "The integral of the spin density's size, which is 0.10 μB per atom, changes by −5.49% when squeezed and by +4.26% when stretched, so d ln m/d ln V is 2.44.", "The remaining notes are on the crystal's structure and ground state.", "The magnetic order is undecided, since the lowest states are too close to rank with confidence. DFT often gives a metal weak moments that the real one lacks, so this one's may not be real."]}, "run_times": {"this_property": ["r²SCAN relaxation in a fixed cell, 8 runs (10 atoms, 560 k-points, spin-polarised): from 33 s to 1.8 min (both of those: 3 steps) on 16 vCPUs, summing to 6.7 min."]}}